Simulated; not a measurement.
{"guest": "Zr", "face": "TaSi₂(10-12)", "about": "Zr in place of Si, from the face inwards. That bears on whether it gathers at the face of a growing film of TaSi2, or is buried in it. The face was cut from the crystal with a = 4.80, c = 6.59 Å, with Si outermost.", "method": "Plane-wave PAW DFT in VASP 6.6.1, with its usual datasets at 450 eV. rev-vdW-DF2 made the structures, from the proposals of the learned potential PET-MAD. RPBE, BEEF-vdW and r²SCAN+rVV10 are single points on those, with all lengths scaled to each one's own lattice. The face is an ideal one, in a small cell with no other defect, and energies are electronic unless they say otherwise. The slab is Ta24Si52, 10.2 Å thick with its lowest 24 atoms held, in a cell of 1.02 nm² by 23.9 Å. Its k-mesh is 2×2 shifted for structures and 4×3 shifted for energies, which are extrapolated from a Gaussian smearing of 0.2 eV, and have a dipole correction. The slab's runs have no spin, and each state was tested for a magnet from one start in rev-vdW-DF2. As the clean slab relaxed, an atom moved by 0.37 Å from the ideal cut. Against rev-vdW-DF2's, lengths are +0.6% in RPBE, +0.0% in BEEF-vdW, -0.5% in r²SCAN+rVV10. The guest is counted from solid Zr, and the atom that it replaces from solid Si, which needn't be in equilibrium with this compound.", "search": "One Si atom was replaced in each of 4 of its planes. At each site, PET-MAD relaxed 32 starts up to 1.5 Å off the site, and DFT the lowest one or two that stayed within 2.4 Å of it and left the other atoms on theirs. Any structure in which whole planes of the film had slid was set aside, even if lower, since these values are for the unfaulted film. The guest may be lower between the atoms, on top of the face, or where a neighbour has filled the site, none of which is sought here, and nor is any barrier.", "known_errors": ["Our check against measurements, mostly quoted ones, had only lone atoms in pure metals, with no halogen and only two on a lattice site. It added the interstitials' zero-point energies. For the deepest H's energy against the enthalpy of solution in the bulk, in 14 cases (H), rev-vdW-DF2 was off by a mean 0.11 eV (24% of their mean size), and by 21% in the changes between them, which met our mark. The first figure is 42% in RPBE, 52% in BEEF-vdW and 23% in r²SCAN+rVV10. For the face's state against the deepest, beside the enthalpy of segregation, in 15 cases (C, S, Si and H), rev-vdW-DF2 was off by a mean 0.29 eV (23% of their mean size), and by 56% in the changes between them, which missed our mark. The first figure is 25% in RPBE, 25% in BEEF-vdW and 30% in r²SCAN+rVV10. Those on a lattice site were off by 0.70 eV (50%) and 0.75 eV (79%), against measurements that we had marked beforehand as weak.", "In random samples, the differences between a case's states and tops moved by a mean 0.01 eV (1% of their mean size) and at most 0.10 eV, in 174 cases, with two more k-points each way in rev-vdW-DF2. Lone atoms' formation energies then moved by a mean 0.01 eV (1% of their mean size) and at most 0.14 eV, in 171 cases. The Bader charges' grid wasn't tested.", "Our DFT code, a second code with its own datasets, differed on the energies between states and tops by a mean 0.02 eV (1% of their mean size) and at most 0.14 eV, in 122 cases, and in r²SCAN+rVV10 by a mean 0.02 eV (1% of their mean size) and at most 0.15 eV, in 122 cases. It didn't repeat the formation energies.", "On lattice sites, a larger slab moved those differences in rev-vdW-DF2 by a mean 0.11 eV (13% of their mean size) and at most 0.53 eV, in 18 cases, and the formation energies by a mean 0.09 eV (5% of their mean size) and at most 0.59 eV, in 20 cases.", "Between the atoms, a larger slab moved those differences in rev-vdW-DF2 by a mean 0.08 eV (4% of their mean size) and at most 0.37 eV, in 9 cases, and the formation energies by a mean 0.05 eV (4% of their mean size) and at most 0.20 eV, in 9 cases.", "With three times the starts, on the same potential, 1 of 119 states and 1 of 15 tops were new or over 0.05 eV lower."], "sites": [{"site_under_the_outermost_atoms_Å": 0.0, "the_guest_lies": "in the site", "formation_energy_eV": {"rev-vdW-DF2": 0.87, "RPBE": 0.86, "BEEF-vdW": 0.87, "r²SCAN+rVV10": 0.91, "range": "0.05 eV, 6% of their mean size", "signs": "agree"}, "energy_over_that_at_4.2_Å_eV": {"rev-vdW-DF2": -0.84, "RPBE": -0.92, "BEEF-vdW": -0.96, "r²SCAN+rVV10": -0.95, "range": "0.12 eV, 13% of their mean size", "signs": "agree"}, "in_rev-vdW-DF2": {"move_off_the_site_Å": 0.74, "height_over_the_clean_face's_outermost_atoms_Å": 0.47, "nearest_neighbours_Å": {"Si": [2.65, 2.81, 2.99], "Ta": [2.79, 2.86, 3.29]}, "bader_charge_e": 0.84, "largest_move_of_a_film_atom_Å": 0.19, "it_and_its_neighbours_Å": "Zr 0.00 0.00 0.47; Si -0.84 -0.51 -1.99; Ta 1.57 -1.55 -1.25; Si -0.82 -2.57 -0.30; Ta -2.13 1.39 -0.82; Si 0.31 2.40 -1.29; Ta 2.73 1.35 -0.78"}}, {"site_under_the_outermost_atoms_Å": 0.4, "the_guest_lies": "in the site", "formation_energy_eV": {"rev-vdW-DF2": 0.58, "RPBE": 0.55, "BEEF-vdW": 0.55, "r²SCAN+rVV10": 0.53, "range": "0.05 eV, 9% of their mean size", "signs": "agree"}, "energy_over_that_at_4.2_Å_eV": {"rev-vdW-DF2": -1.14, "RPBE": -1.23, "BEEF-vdW": -1.28, "r²SCAN+rVV10": -1.33, "range": "0.19 eV, 15% of their mean size", "signs": "agree"}, "in_rev-vdW-DF2": {"move_off_the_site_Å": 0.48, "height_over_the_clean_face's_outermost_atoms_Å": 0.09, "nearest_neighbours_Å": {"Si": [2.74, 2.8, 3.03, 3.13], "Ta": [2.84, 3.0, 3.1]}, "bader_charge_e": 0.93, "largest_move_of_a_film_atom_Å": 0.22, "it_and_its_neighbours_Å": "Zr 0.00 0.00 0.09; Si 0.92 -0.90 -2.33; Si -0.19 1.94 -1.93; Ta 2.26 1.05 -1.28; Ta -1.47 -2.00 -1.58; Si 0.94 -2.80 -0.57; Ta -2.61 1.00 -1.24; Si 1.01 2.96 0.03"}}, {"site_under_the_outermost_atoms_Å": 1.9, "the_guest_lies": "beside or over the vacancy, rather than in it", "formation_energy_eV": {"rev-vdW-DF2": 1.85, "RPBE": 1.87, "BEEF-vdW": 1.95, "r²SCAN+rVV10": 1.97, "range": "0.12 eV, 6% of their mean size", "signs": "agree"}, "energy_over_that_at_4.2_Å_eV": {"rev-vdW-DF2": 0.13, "RPBE": 0.1, "BEEF-vdW": 0.13, "r²SCAN+rVV10": 0.11, "range": "0.03 eV, 26% of their mean size", "signs": "agree"}, "in_rev-vdW-DF2": {"move_off_the_site_Å": 0.82, "height_over_the_clean_face's_outermost_atoms_Å": -1.4, "nearest_neighbours_Å": {"Ta": [2.6, 2.65, 2.95, 3.02], "Si": [2.62, 2.7, 2.72, 2.77]}, "bader_charge_e": 0.92, "largest_move_of_a_film_atom_Å": 1.24, "it_and_its_neighbours_Å": "Zr 0.00 0.00 -1.40; Ta -2.57 -0.33 -1.24; Si -1.27 -1.21 -3.35; Ta 2.61 -0.33 -1.11; Si 0.96 -2.16 -0.10; Si 1.32 1.84 0.10; Si 1.23 -2.22 -2.51; Ta -1.17 2.63 -0.74; Ta 1.19 -0.11 -4.17"}}, {"site_under_the_outermost_atoms_Å": 4.2, "the_guest_lies": "in the site", "formation_energy_eV": {"rev-vdW-DF2": 1.72, "RPBE": 1.77, "BEEF-vdW": 1.83, "r²SCAN+rVV10": 1.86, "range": "0.14 eV, 8% of their mean size", "signs": "agree"}, "in_rev-vdW-DF2": {"move_off_the_site_Å": 0.21, "height_over_the_clean_face's_outermost_atoms_Å": -3.99, "nearest_neighbours_Å": {"Si": [2.71, 2.73, 2.73, 2.8, 2.83, 3.15, 3.19, 3.23], "Ta": [2.79, 2.81, 2.83, 2.85, 2.93]}, "bader_charge_e": 1.07, "largest_move_of_a_film_atom_Å": 0.37, "it_and_its_neighbours_Å": "Zr 0.00 0.00 -3.99; Si 0.13 2.60 -3.23; Si -0.02 -2.13 -2.28; Si 1.30 -1.85 -5.51; Ta 0.06 0.33 -1.22; Si -2.39 1.05 -4.99; Ta -1.16 -0.83 -6.40; Si 2.42 1.09 -4.98; Ta -2.48 -1.12 -3.19; Ta 2.52 -1.12 -3.26; Ta 0.07 2.24 -5.87; Si -2.28 1.37 -2.30; Si -1.12 -2.93 -4.56; Si 2.40 1.33 -2.28"}}], "doubts": ["Some of these results are doubtful; see the notes after them."], "notes_on_the_results": {"doubts": ["The state at 1.9 Å has one of the film's atoms 1.2 Å off its site, so its energy includes that rearrangement."]}, "run_times": ["rev-vdW-DF2 single points on a crystal at several volumes in VASP, 3 runs (2 to 9 atoms): 289 to 716 s each on 16 vCPUs (AMD EPYC, Intel Xeon).", "RPBE single points on a crystal at several volumes in VASP, 3 runs (2 to 9 atoms): 23 to 119 s each on 16 vCPUs (AMD EPYC, Intel Xeon).", "BEEF-vdW single points on a crystal at several volumes in VASP, 3 runs (2 to 9 atoms): 356 to 758 s each on 16 vCPUs (AMD EPYC, Intel Xeon).", "r²SCAN+rVV10 single points on a crystal at several volumes in VASP, 3 runs (2 to 9 atoms): 272 to 454 s each on 16 vCPUs (AMD EPYC).", "a search with the learned potential PET-MAD, 5 runs (76 atoms): 62 to 88 s each on 16 vCPUs (AMD EPYC, Intel Xeon).", "rev-vdW-DF2 relaxation of a slab in VASP, with the learned potential PET-MAD choosing the steps, 7 runs (76 atoms): 526 to 1,163 s each on 16 vCPUs (AMD EPYC, Intel Xeon).", "rev-vdW-DF2 single point on a slab in VASP, with Bader's charges by critic2, 6 runs (76 atoms): 521 to 1,158 s each on 16 vCPUs (AMD EPYC, Intel Xeon).", "RPBE, BEEF-vdW and r²SCAN+rVV10 single points on a slab in VASP, 5 runs (76 atoms): 1,808 to 2,888 s each on 16 vCPUs (AMD EPYC, Intel Xeon).", "rev-vdW-DF2 test for spin in VASP, 5 runs (76 atoms): 762 to 1,077 s each on 16 vCPUs (AMD EPYC, Intel Xeon)."]}